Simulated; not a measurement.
{"formula": "AgNb2PS10", "space_group": "C2/c", "property": "band gap under pressure", "method": {"name": "r²SCAN+rVV10, from cells of slightly less and more volume with the shape and atoms relaxed, at 0 K", "program": "dft", "known_error": "In our tests of r²SCAN on nine mostly stiff crystals without moments, the gap's dE/d ln V was on average 1.0 eV from the measured one and its dE/dP 7 meV per GPa, though a soft crystal's error per GPa can be many times that."}, "notes": ["Its molecules, chains or layers are only weakly bound to one another, so the modulus, and any slope per GPa, is rough.", "The remaining notes are on the crystal's structure and ground state.", "r²SCAN+rVV10 puts Cu's and Ag's filled d levels too high, so such a compound's gap is typically 0.6 to 1.1 eV too narrow, and can close."], "values": {"gap_slope_with_pressure_meV_per_GPa": -69.6, "gap_slope_with_log_volume_eV": 1.58, "least_direct_gap_slope_with_log_volume_eV": 1.58, "hydrostatic_bulk_modulus_GPa": 22.6}, "structure": {"cell": {"a": 24.162, "b": 7.727, "c": 12.95, "beta": 95.42}, "sites": [["Ag", "8f", 0.055, 0.0227, 0.0871], ["Nb", "8f", 0.1375, 0.4348, 0.2127], ["Nb", "8f", 0.1397, 0.4443, 0.5045], ["P", "8f", 0.0966, 0.109, 0.3605], ["S", "8f", 0.0418, 0.0842, 0.8748], ["S", "8f", 0.0626, 0.3836, 0.0646], ["S", "8f", 0.0647, 0.3572, 0.3483], ["S", "8f", 0.0656, 0.3709, 0.6262], ["S", "8f", 0.1364, 0.0913, 0.2268], ["S", "8f", 0.1522, 0.1144, 0.4895], ["S", "8f", 0.156, 0.344, 0.8586], ["S", "8f", 0.2106, 0.3582, 0.0987], ["S", "8f", 0.2105, 0.452, 0.3709], ["S", "8f", 0.2141, 0.3914, 0.6447]], "relaxed_in": "r²SCAN+rVV10", "starting_structure": "a calculated one from the Materials Project"}, "ground_state": {"method": "r²SCAN+rVV10", "program": "dft", "energy_above_hull_meV_per_atom": 0, "band_gap_eV": 1.55, "magnetic_order": "none"}, "notes_on_the_results": {"notes": ["With 2% less and more volume (steps of 0.02 in ln V), and the shape and atoms relaxed, the pressure changes by +0.50 and −0.41 GPa, which is a bulk modulus of 22.6 GPa. Each 1% of volume changes a by 0.42%, b by 0.47% and c by 0.09%, and the angles too.", "The r²SCAN+rVV10 gap changes by −33 meV when squeezed and by +30 meV when stretched, so dE/d ln V is 1.58 eV and dE/dP is −69.6 meV per GPa.", "The gap stays direct, so the least direct gap has nearly the same slope."]}, "run_times": {"this_property": ["r²SCAN+rVV10 relaxation in a fixed cell, 7 runs (56 atoms, 36 k-points): from 39 s (3 steps) to 2.4 min (8 steps) on 16 vCPUs (AMD EPYC), summing to 10 min.", "r²SCAN+rVV10 single point with band energies, 3 runs (56 atoms, 10 k-points, bands at 14 k-points): 20 s each on 16 vCPUs (AMD EPYC), summing to 60 s.", "Together these used 2.9 vCPU-hours."]}}